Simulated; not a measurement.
{"formula": "Na3LiPu2O6", "space_group": "C2/m", "property": "refractive index and optical absorption", "method": {"name": "r²SCAN by independent particles, moved to HSE06's gap, without excitons, local fields, phonons or spin–orbit coupling", "program": "dft", "known_error": "We have no test on magnets, and in our tests on 54 other crystals with direct gaps over 1.2 eV, it missed the refractive index measured below the gap by 3% on average."}, "notes": ["Spin–orbit coupling, which is left out, splits a partly filled f shell, and may change the gap and this spectrum markedly.", "The onsets share the error of HSE06's gap. We have no test on such magnets, and in our tests on four magnetic dioxides of actinides HSE06 missed the measured gap by 0.3 eV on average.", "The remaining notes are on the crystal's structure and ground state.", "A partly filled 5f shell has several states in r²SCAN, and a calculation can end in one that is up to 0.1 eV per atom above the lowest, with another gap and another ranking of the magnetic orders.", "r²SCAN puts the filled 5f levels of plutonium too high and the empty ones too low, so the real gap may be much wider than r²SCAN's, as it was by 1.5 to 2 eV in our tests of three dioxides.", "With spin–orbit coupling a gap in r²SCAN is usually too narrow, so it needn't be nearer the real one than the gap without.", "r²SCAN can choose the wrong magnetic order, or give one to a crystal that really has none."], "caution": "Some of these results are doubtful; see the notes after them.", "structure": {"cell": {"a": 5.804, "b": 10.215, "c": 5.764, "beta": 109.09}, "sites": [["Na", "2a", 0, 0, 0], ["Na", "4g", 0, 0.3457, 0], ["Li", "2d", 0, 0.5, 0.5], ["Pu", "4h", 0, 0.1657, 0.5], ["O", "4i", 0.2237, 0, 0.7182], ["O", "8j", 0.248, 0.3242, 0.7167]], "relaxed_in": "r²SCAN", "starting_structure": "a calculated one from the Alexandria database"}, "values": {"refractive_index_at_long_wavelengths": 1.94, "electronic_permittivity": 3.77, "refractive_index_at_589_nm": 2.02, "refractive_index_at_589_nm_by_polarisation": {"nearly perpendicular to the ab plane": 1.82, "along b": 2.06, "at 6° from a": 2.17}, "birefringence_at_long_wavelengths": 0.256, "birefringence_at_589_nm": 0.348, "abbe_number": 12, "onset_of_direct_absorption_at_1_per_μm_eV": 2.98, "onset_above_band_gap_eV": 0.03, "onset_of_direct_absorption_at_10_per_μm_eV": 3.09, "direct_absorption_at_589_nm_per_μm": 0, "efficiency_of_an_ideal_solar_cell_0.5_μm_thick_by_direct_absorption_percent": 4.7}, "ground_state": {"method": "r²SCAN", "program": "dft", "energy_above_hull_meV_per_atom": 35, "magnetic_order": "antiferromagnetic"}, "notes_on_the_results": {"notes": ["Every transition is moved up by 1.81 eV, which makes the least direct gap 2.98 eV, as in HSE06. The band gap in HSE06 is 2.96 eV, and without phonons nothing is absorbed between the two.", "The transition across r²SCAN's least direct gap is weak: its Kane energy 2|p|²/m is 0.02 eV, as a mean over polarisations. No transition at that point up to 3.0 eV higher has a mean Kane energy of 1 eV.", "Some polarisation reaches 1 per μm at 2.98 eV, and at 3.11 eV all of them do, a spread of 0.12 eV. The first polarisation lies along b and the last nearly perpendicular to the ab plane, 90° apart.", "Up to 10 eV, the mean ε₂, smoothed by 0.1 eV, has 5 peaks, of which the lowest in energy and the most prominent are 1.8 at 3.2 eV, 1.7 at 3.7 eV, 1.8 at 5.6 eV and 4.0 at 7.4 eV.", "Sunlight (AM1.5G) offers 2.1 mA/cm² above the band gap of 2.96 eV, of which a film 500 nm thick on a mirror, with no reflection at its front, absorbs 1.9. With only the radiative loss of a perfect absorber with that gap, a film's efficiency would be 4.7%. That is as uncertain as the absorption near the edge.", "The shift exceeds the gap that it corrects, so the strength of the absorption near the edge is uncertain. Where that absorption is strong, the index is uncertain too, even at long wavelengths. In a magnet one shift for all transitions is crude, and those within an ion's own shell, which colour many such crystals, are missing. With Pu, spin–orbit coupling could lower the edge by anything from almost nothing to about 1.2 eV, and no value from this spectrum is corrected for that. If p, d or f levels of Pu form a band edge, spin–orbit coupling mixes them, which can brighten a weak or forbidden transition, though not one that parity forbids, and can shrink the spread between polarisations. r²SCAN misplaces the f levels of Pu, so the transitions from or to them are unreliable.", "The remaining notes are on the crystal's structure and ground state.", "The ground state's moments on plutonium are the spins alone, without the orbital moments that spin–orbit coupling brings. The real moments on plutonium, and their order, may be quite different, or they may vanish."]}, "run_times": {"this_property": ["HSE06 single point with band energies, 2 runs (24 atoms, 18 k-points, bands at 6 k-points, spin-polarised): 12 min each on 16 vCPUs (Intel Xeon).", "PBEsol+U single point, 2 runs (24 atoms, 12 k-points, spin-polarised): 28 to 37 s each on 4 vCPUs (Intel Xeon).", "PBEsol+U search for the lowest filling of the orbitals (24 atoms, 12 k-points, spin-polarised, light settings): 93 s on 4 vCPUs (Intel Xeon).", "r²SCAN single point with independent-particle optics, 2 runs (24 atoms, 144 k-points, spin-polarised): 2.3 min (1 k-point for the optics, 79 empty bands) and 26 min (119 empty bands, k·p interpolation between the k-points) on 16 vCPUs (Intel Xeon).", "Together these used 14 vCPU-hours."]}}